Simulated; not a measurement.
{"formula": "Pd5GeAs", "space_group": "P4/mmm", "property": "plasma frequency and Fermi velocity", "method": {"name": "r²SCAN", "program": "The DFT code and BoltzTraP2 26.3.1", "known_error": "In our tests on 28 metals, its plasma frequencies missed the measured ones by 13% in the median and were mostly too high, most of all in the magnets Fe and FeSn, at 1.7 and 2.6 times the measured."}, "notes": ["BoltzTraP2 interpolated the bands from 192 irreducible k-points. The sums over the Fermi surface are at 300 K, without spin–orbit coupling. The plasma frequency is Drude's, unscreened. All electrons are taken to have one mean free path λ, which isn't calculated. Correlations that make electrons heavier are left out."], "structure": {"cell": {"a": 3.951, "c": 6.968}, "sites": [["Pd", "1a", 0, 0, 0], ["Pd", "4i", 0, 0.5, 0.2791], ["Ge", "1c", 0.5, 0.5, 0], ["As", "1b", 0, 0, 0.5]], "relaxed_in": "r²SCAN", "starting_structure": "a calculated one from the Alexandria database"}, "values": {"plasma_frequency_eV": 4.07, "rms_fermi_velocity_1e5_m_per_s": 4.97, "resistivity_times_mean_free_path_1e-16_ohm_m2": 15.7, "lowest_plasma_frequency_eV": 3.94, "highest_plasma_frequency_eV": 4.32, "resistivity_times_mean_free_path_along_best_axis_1e-16_ohm_m2": 15.6, "resistivity_times_mean_free_path_along_worst_axis_1e-16_ohm_m2": 15.8}, "ground_state": {"method": "r²SCAN", "program": "dft", "energy_above_hull_meV_per_atom": 57, "magnetic_order": "none"}, "notes_on_the_results": {"notes": ["The plasma frequency is 3.94 eV in the ab plane and 4.32 along c, with a root mean square of 4.07. On their own k-mesh, these sums have 0.40 states per eV and atom at the Fermi level.", "The resistivity times λ is 15.8 × 10⁻¹⁶ Ω m² in the ab plane and 15.6 along c, with a harmonic mean of 15.7."]}, "run_times": {"this_property": ["r²SCAN single point with band energies, 2 runs (7 atoms, 392 k-points): 11 s (bands at 75 k-points) and 12 s (bands at 192 k-points) on 4 vCPUs (AMD EPYC).", "r²SCAN single point with band energies (7 atoms, 392 k-points, bands at 320 k-points): 12 s on 16 vCPUs (AMD EPYC).", "BoltzTraP2, band interpolation and Boltzmann transport, 2 runs (7 atoms, 5 bands): 6 s (75 irreducible k-points) and 6 s (192 irreducible k-points) on 4 vCPUs (Intel Xeon).", "Together these used 5.5 vCPU-minutes."]}}